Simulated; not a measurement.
{"formula": "HfTi3CN3", "space_group": "Pm-3m", "property": "relaxed structure and formation energy", "method": {"name": "r²SCAN", "program": "dft", "known_error": "On compounds other than oxides and halides in our tests, it missed measured formation enthalpies by 0.06 eV per atom and volumes by 1.6% on average. Its competing phases and elements may have used any of our builds. Put on one zero, their energies agreed within 0.13 meV per atom in nine of ten, but about one magnetic run in fifty ended in another state."}, "notes": ["A learned potential took the relaxation's first steps, and DFT finished it. No distortion of lower symmetry was looked for, except any that an order of spins or orbitals brings, so the crystal may be unstable against one.", "The values with spin–orbit coupling rest on a further run, with no atom moved. All the others leave it out.", "The hull is built from a list of measured and predicted phases of these elements, in the same method. Most of those were relaxed by a learned potential and then loosely by DFT, which in a few left the potential's cell as it was.", "In our tests the cohesive energies of 22 transition metals missed by 0.4 eV per atom on average, and a compound carries its elements' errors in proportion.", "The states at the Fermi level are averaged over about 0.1 eV.", "Our list of phases has no other structure of this formula, so none was compared."], "structure": {"cell": {"a": 4.343}, "sites": [["Hf", "1a", 0, 0, 0], ["Ti", "3c", 0, 0.5, 0.5], ["C", "1b", 0.5, 0.5, 0.5], ["N", "3d", 0.5, 0, 0]], "relaxed_in": "r²SCAN", "before_relaxation": {"source": "a calculated one, made by putting other elements into a structure from the Materials Project or the Crystallography Open Database and relaxing it with the learned potential PET-OMat", "space_group": "Pm-3m", "cell": {"a": 4.358}, "sites": [["Hf", "1a", 0, 0, 0], ["Ti", "3c", 0, 0.5, 0.5], ["C", "1b", 0.5, 0.5, 0.5], ["N", "3d", 0.5, 0, 0]]}}, "values": {"formation_energy_eV_per_atom": -1.707, "energy_above_hull_meV_per_atom": 39, "cohesive_energy_eV_per_atom": 7.01, "band_gap_eV": 0.0, "states_at_fermi_level_per_eV_per_atom": 0.36, "unenhanced_sommerfeld_coefficient_mJ_per_K2_per_mol_of_atoms": 0.85, "density_g_per_cm3": 7.62, "volume_Å3_per_atom": 10.24, "magnetic_order": "none", "formation_energy_with_spin_orbit_eV_per_atom": -1.706, "band_gap_with_spin_orbit_eV": 0.0, "states_at_fermi_level_with_spin_orbit_per_eV_per_atom": 0.36, "dimensions_of_bonding": 3, "is_polar": false, "nearest_neighbours_Å": {"Hf–N": 2.17, "Ti–C": 2.17}, "neighbours": {"Hf": "6 N at 2.17 Å and 12 Ti at 3.07 Å [HfN₆ octahedron]", "Ti": "2 C at 2.17 Å, 4 N at 2.17 Å, 4 Hf at 3.07 Å and 8 Ti at 3.07 Å [TiC₂N₄ octahedron]", "C": "6 Ti at 2.17 Å", "N": "2 Hf at 2.17 Å and 4 Ti at 2.17 Å"}, "lowest_mixture_of_other_formulas": [{"formula": "Ti6CN5", "space_group": "C2/m", "share_of_atoms": 0.75, "formation_energy_eV_per_atom": -1.805, "structure_is_from": "Alexandria"}, {"formula": "Hf2CN", "space_group": "I4_1/amd", "share_of_atoms": 0.25, "formation_energy_eV_per_atom": -1.568, "structure_is_from": "our own calculations"}], "energy_above_that_mixture_meV_per_atom": 39}, "notes_on_the_results": {"notes": ["Through its 6 N, Hf shares edges with 12 Ti, and corners with 6 Hf (Hf–N–Hf 180°). Through its 2 C and 4 N, Ti shares edges with 4 Hf and 8 Ti, and corners with 6 Ti (Ti–C/N–Ti 180°).", "The formation energy is relative to hcp Hf, ω-Ti (lower in r²SCAN than its usual form), graphite and N₂ molecules.", "No lower state came from starting with parallel or opposed spins."]}, "run_times": {"relaxation_and_ground_state": ["The learned potential PET-MAD, first guess at the structure, which DFT may not use (8 atoms): 12 s on 4 vCPUs (Intel Xeon).", "r²SCAN single point, 11 runs: from 5 s (8 atoms, 108 k-points, spin-polarised) to 30 s (16 atoms, 216 k-points, spin-polarised, light settings) on 4 vCPUs (AMD EPYC), summing to 2.3 min.", "r²SCAN relaxation (8 atoms, 500 k-points, 4 steps): 6 s on 4 vCPUs (AMD EPYC).", "r²SCAN single point with band energies (8 atoms, 9×9×9 k-mesh, bands at 118 k-points): 8 s on 4 vCPUs (AMD EPYC).", "r²SCAN single point with density of states (8 atoms, 256 k-points, 2,048-point k-mesh for the density of states): 10 s on 4 vCPUs (AMD EPYC).", "r²SCAN+SOC single point with density of states (8 atoms, 256 k-points, 2,048-point k-mesh for the density of states): 9 s on 16 vCPUs (AMD EPYC).", "Together these used 14 vCPU-minutes."]}}